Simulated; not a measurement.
{"formula": "Ge4Se3S", "space_group": "P-1", "property": "Raman spectrum", "method": {"name": "harmonic modes at Γ, from force constants by displacements in r²SCAN+rVV10, and Born charges and Raman tensors by perturbation theory in r²SCAN, with Placzek's formula for a powder's areas at 532 nm and 300 K, off resonance", "program": "The DFT code, with our own scripts for the modes, their symmetries and their areas", "known_error": "In our tests on 40 insulators, half of 110 measured Raman lines were met within 1.4%, and nine in ten within 7%; the line of largest area was the one that is measured strongest in 8 of 10 crystals (whose spectra we took from memory), and no efficiency was set against a measured one."}, "notes": ["Strongest means of largest area. Widths aren't calculated, and a narrow line may stand taller.", "Only a few kinds of bond are examined in naming a mode's motion, so it may also stretch others.", "The remaining notes are on the crystal's structure and ground state.", "The gap in r²SCAN+rVV10 is typically 20 to 30% too narrow, by our tests."], "caution": "Some of these results are doubtful; see the notes after them.", "values": {"lines_allowed_by_symmetry": 24, "strongest_line_cm-1": 185, "strongest_line_percent_of_area": 35, "strongest_line_efficiency_1e-9_per_cm_per_sr": 25000, "total_efficiency_1e-9_per_cm_per_sr": 72000, "lines": [{"frequency_cm-1": 36, "symmetry": "Ag", "area_percent_of_strongest": null, "kinetic_energy_and_motion": "Ge 53%, Se 42%"}, {"frequency_cm-1": 38, "symmetry": "Ag", "area_percent_of_strongest": null, "kinetic_energy_and_motion": "Ge 54%, Se 42%"}, {"frequency_cm-1": 60, "symmetry": "Ag", "area_percent_of_strongest": 3, "kinetic_energy_and_motion": "Ge 56%, Se 38%"}, {"frequency_cm-1": 67, "symmetry": "Ag", "area_percent_of_strongest": 2, "kinetic_energy_and_motion": "Ge 60%, Se 39%"}, {"frequency_cm-1": 68, "symmetry": "Ag", "area_percent_of_strongest": 2, "kinetic_energy_and_motion": "Ge 60%, Se 36%"}, {"frequency_cm-1": 71, "symmetry": "Ag", "area_percent_of_strongest": "<1", "kinetic_energy_and_motion": "Se 54%, Ge 44%"}, {"frequency_cm-1": 77, "symmetry": "Ag", "area_percent_of_strongest": 6, "kinetic_energy_and_motion": "Se 48%, Ge 46%"}, {"frequency_cm-1": 84, "symmetry": "Ag", "area_percent_of_strongest": 21, "kinetic_energy_and_motion": "Ge 72%, Se 24%"}, {"frequency_cm-1": 92, "symmetry": "Ag", "area_percent_of_strongest": 35, "kinetic_energy_and_motion": "Ge 68%, Se 22%"}, {"frequency_cm-1": 110, "symmetry": "Ag", "area_percent_of_strongest": 2, "kinetic_energy_and_motion": "Ge 54%, Se 42%"}, {"frequency_cm-1": 120, "symmetry": "Ag", "area_percent_of_strongest": "<1", "kinetic_energy_and_motion": "Ge 68%, Se 29%"}, {"frequency_cm-1": 128, "symmetry": "Ag", "area_percent_of_strongest": "<1", "kinetic_energy_and_motion": "Ge 70%, Se 16%"}, {"frequency_cm-1": 167, "symmetry": "Ag", "area_percent_of_strongest": 34, "kinetic_energy_and_motion": "Se 54%, Ge 46%; stretches Ge–Se"}, {"frequency_cm-1": 173, "symmetry": "Ag", "area_percent_of_strongest": 11, "kinetic_energy_and_motion": "Se 56%, Ge 44%; stretches Ge–Se"}, {"frequency_cm-1": 177, "symmetry": "Ag", "area_percent_of_strongest": 5, "kinetic_energy_and_motion": "Se 54%, Ge 45%; stretches Ge–Se"}, {"frequency_cm-1": 185, "symmetry": "Ag", "area_percent_of_strongest": 100, "kinetic_energy_and_motion": "Se 51%, Ge 47%; stretches Ge–Se"}, {"frequency_cm-1": 186, "symmetry": "Ag", "area_percent_of_strongest": 11, "kinetic_energy_and_motion": "Ge 61%, Se 38%; stretches Ge–Se"}, {"frequency_cm-1": 190, "symmetry": "Ag", "area_percent_of_strongest": 2, "kinetic_energy_and_motion": "Se 51%, Ge 48%; stretches Ge–Se"}, {"frequency_cm-1": 194, "symmetry": "Ag", "area_percent_of_strongest": 7, "kinetic_energy_and_motion": "Se 57%, Ge 41%; stretches Ge–Se"}, {"frequency_cm-1": 204, "symmetry": "Ag", "area_percent_of_strongest": 24, "kinetic_energy_and_motion": "Ge 49%, Se 48%; stretches Ge–Se"}, {"frequency_cm-1": 219, "symmetry": "Ag", "area_percent_of_strongest": 10, "kinetic_energy_and_motion": "Ge 47%, Se 46%; stretches Ge–Se"}, {"frequency_cm-1": 246, "symmetry": "Ag", "area_percent_of_strongest": 2, "kinetic_energy_and_motion": "S 84%; stretches Ge–S"}, {"frequency_cm-1": 258, "symmetry": "Ag", "area_percent_of_strongest": 8, "kinetic_energy_and_motion": "S 66%, Ge 29%; stretches Ge–S"}, {"frequency_cm-1": 291, "symmetry": "Ag", "area_percent_of_strongest": 2, "kinetic_energy_and_motion": "S 69%, Ge 26%; stretches Ge–S"}], "optical_modes_by_where_symmetry_allows_them": {"Raman": "24Ag", "infrared": "21Au"}, "mean_electronic_permittivity": 12.26}, "structure": {"cell": {"a": 5.877, "b": 5.877, "c": 11.481, "alpha": 101.78, "beta": 102.24, "gamma": 100.62}, "sites": [["Ge", "2i", 0.1279, 0.2457, 0.1247], ["Ge", "2i", 0.2415, 0.6162, 0.6207], ["Ge", "2i", 0.244, 0.8698, 0.3799], ["Ge", "2i", 0.3624, 0.255, 0.8678], ["Se", "2i", 0.2074, 0.6968, 0.1511], ["Se", "2i", 0.2975, 0.8065, 0.8499], ["Se", "2i", 0.3034, 0.2988, 0.3547], ["S", "2i", 0.1889, 0.2113, 0.6501]], "relaxed_in": "r²SCAN+rVV10", "starting_structure": "an ordered model of a disordered alloy, made by putting other elements into a structure from the Materials Project or the Crystallography Open Database and relaxing it with the learned potential PET-OMat"}, "ground_state": {"method": "r²SCAN+rVV10", "program": "dft", "energy_above_hull_meV_per_atom": 31, "magnetic_order": "none"}, "notes_on_the_results": {"notes": ["Its lines under 50 cm⁻¹ aren't counted among the strongest, in the shares or in the efficiencies. They lie close to the laser's own line, and their areas go nearly as the inverse square of an unsure frequency. As calculated, and in percent of the strongest line above 50 cm⁻¹, those areas are 21 at 36 and 9 at 38 cm⁻¹.", "In the vibration at 185 cm⁻¹, with the largest move of an atom taken as 0.1 Å, the first-order changes of length include −0.03 to +0.05 Å for Ge–S (2.43 to 2.44 Å long) and −0.04 to +0.17 Å for Ge–Se (2.55 to 2.57 Å long, and changing most at 2.55).", "For the three strongest lines above 50 cm⁻¹, the sites with at least 15% of the kinetic energy are: Se3 (23%), Ge1 (22%) and Se2 (16%) in the Ag line at 185 cm⁻¹; Ge4 (42%) in the Ag line at 92 cm⁻¹; Se3 (46%) and Ge3 (18%) in the Ag line at 167 cm⁻¹. An element's sites are numbered in the structure's order.", "With a least direct gap of only 1.11 eV in r²SCAN+rVV10, the Raman strengths are rough, and in our test a gap of 1.2 eV gave ZnO the wrong strongest line. They grow fast as a gap narrows, so any error in the gap shows in them, and a laser of 2.33 eV that is near the real gap, or above it, gives other strengths, by resonance.", "A separate calculation of its harmonic spectrum, by frozen waves, found no imaginary mode at its own wavevectors."]}, "run_times": {"this_property": ["r²SCAN+rVV10 finite-difference Γ-point phonons with their ground state (16 atoms, 84 k-points): 9.6 min on 16 vCPUs (AMD EPYC).", "r²SCAN DFPT permittivity and Born charges with their ground state (16 atoms, 84 k-points, 216-point k-mesh for the density and further k-points of its own for the field's response): 14 s on one H100 GPU.", "r²SCAN DFPT Raman tensors and χ⁽²⁾ with their ground state (16 atoms, 32 k-points, 256-point k-mesh for the density and further k-points of its own for the field's response): 36 min on 16 vCPUs (AMD EPYC).", "Together these used 12 vCPU-hours and 14 s of an H100."]}}